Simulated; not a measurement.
{"formula": "KTlCu2F6", "space_group": "I422", "property": "orbital make-up of the electronic states", "method": {"name": "r²SCAN+U (U = 3 eV on Cu), with Löwdin's projections of the states", "program": "our DFT code", "known_error": "In our tests on eleven compounds of Cr to Ni, VASP's U, which acts on other orbitals than our DFT code's, gave the d states 1 to 9 points more of the valence edge, in one made the lowest empty state another band's, and moved the d states' centre up by up to 0.4 eV and the anion's p down by up to 0.6 in the five where those were compared, while another choice of orbitals often changes a share by 10 to 60% of itself."}, "notes": ["Our DFT code projects the states on free atoms' orbitals, made orthogonal by Löwdin's method, and our own script averages over energy, so counts and shares are approximate.", "A shell's centre is the mean energy of the middle 80% of its filled states, over all its element's atoms, and its marks are the means around their 10% and 90% points. Its count includes its share of the bonds, so a formally empty shell has one too.", "What a shell has below the lowest energy that is counted, as in the 2s bands of N, O and F, is left out, so its count can be short.", "Energies are from the valence-band top, and states are counted down to −12 eV, or −17 for K 3p and Tl 6s. A shell may have gaps between its marks, so its centre is a mean and needn't be a level. Weight in a distant band can pull a mark far out, and the centre too.", "The U lowers the filled states of the shell that it acts on and raises the empty ones, so these figures depend on its size.", "The shares of the highest filled and the lowest empty state are means over any states that are degenerate with them. Those within 0.3 eV can differ, since a flatter band nearby can outweigh that state.", "The rest of the states lies in shells that aren't named, such as most elements' outer s, or in no orbital, as between the atoms. Most metals' empty p shells aren't projected on, so their neighbours' counts and shares take in part of that weight.", "These states are calculated without spin–orbit coupling, which would split Tl 6p.", "The remaining notes are on the crystal's structure and ground state.", "In our tests on five chlorides and bromides, the gap in r²SCAN with a U was up to 1.5 eV too narrow. We have tested no fluoride, whose gap may be several eV too narrow.", "r²SCAN+U can choose the wrong magnetic order, or give one to a crystal that really has none.", "Where Cu is beyond divalent, the gap and the moments can be false: r²SCAN with a U gave both to LaCuO₃, whose films are paramagnetic metals (Wang et al., arXiv:2504.07369, 2025).", "With a U, an order of the d orbitals can distort a crystal far more than it really does."], "caution": "The crystal's structure or ground state is in some doubt; see the notes after the results.", "structure": {"cell": {"a": 5.928, "c": 7.879}, "sites": [["K", "2a", 0, 0, 0], ["Tl", "2b", 0, 0, 0.5], ["Cu", "4d", 0, 0.5, 0.25], ["F", "4c", 0, 0.5, 0], ["F", "8j", 0.275, 0.775, 0.25]], "relaxed_in": "r²SCAN+U (U = 3 eV on Cu)", "starting_structure": "a calculated one, made by putting other elements into a structure from the Materials Project or the Crystallography Open Database and relaxing it with the learned potential PET-OMat"}, "values": {"filled_shells": {"K 3p": {"electrons_per_atom": 6.0, "centre_eV": -11.43, "lower_mark_eV": -11.5, "upper_mark_eV": -11.4}, "Tl 6s": {"electrons_per_atom": 1.9, "centre_eV": -1.93, "lower_mark_eV": -5.4, "upper_mark_eV": -0.3}, "Tl 6p": {"electrons_per_atom": 0.4, "centre_eV": -3.56, "lower_mark_eV": -5.5, "upper_mark_eV": -1.8}, "Cu 3d": {"electrons_per_atom": 9.1, "centre_eV": -3.49, "lower_mark_eV": -5.8, "upper_mark_eV": -1.6}, "F 2p": {"electrons_per_atom": 5.7, "centre_eV": -3.38, "lower_mark_eV": -5.5, "upper_mark_eV": -1.8}}, "shares_within_0.3_eV_of_the_valence_band_top_percent": {"Tl 6s": 56, "F 2p": 41, "Cu 3d": 2, "the rest": 1}, "shares_within_0.3_eV_of_the_conduction_band_bottom_percent": {"Cu 3d": 77, "F 2p": 19, "the rest": 4}, "shares_of_the_highest_filled_state_percent": {"Tl 6s": 55, "F 2p": 42, "Cu 3d": 1, "the rest": 1}, "shares_of_the_lowest_empty_state_percent": {"Cu 3d": 80, "F 2p": 16, "the rest": 4}}, "ground_state": {"method": "r²SCAN+U", "program": "our DFT code", "energy_above_hull_meV_per_atom": 2, "magnetic_order": "antiferromagnetic"}, "notes_on_the_results": {"notes": ["The highest energy at which K 3p holds most of the states is −11.38 eV, and the next band begins 2.40 eV above that.", "The remaining notes are on the crystal's structure and ground state.", "The crystal's relaxation began in space group Fm-3m with 10 atoms in the primitive cell, and didn't keep that symmetry.", "The electrons with a U may settle in several states, and this is the lowest that a search found in this cell."]}, "run_times": {"this_property": ["Our DFT code, r²SCAN+U single point with density of states (20 atoms, 100 k-points, 700-point k-mesh for the density of states, spin-polarised): 2.1 min on 16 vCPUs (Intel Xeon)."]}}